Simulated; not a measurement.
{"film": "CoAl", "face": "CoAl(110)", "precursor": "Co(acac)3", "co_reactants": ["Al(C2H5)3"], "abbreviations": {"Hacac": "acetylacetone (enol), C5H8O2", "acac": "acetylacetonate, C5H7O2"}, "about": "A calculated cycle of thermal atomic layer deposition (ALD), in growth on one face of the film itself, so it says nothing of nucleation on another material. Its values are calculated, and use a measurement only where they say so. The precursor and the process may never have been tried, and volatility wasn't calculated. * marks an adsorbed species, (g) a gas and (s) a solid. Formulas show which atoms are joined, and no multiple bonds.", "caveat": "In rev-vdW-DF2's tests of this slab with Cl, CO and an adatom, a finer k-mesh than the energies' moved an energy of adsorption by up to 0.02 eV (0.8%), a wider cell (where the site was the same) by 0.006 eV (0.3%), and more held layers by 0.04 eV (1.9%), where the percentages are of those energies' mean size. The clean slab has no moment in rev-vdW-DF2, but r²SCAN+rVV10 has a magnetic state that is 41 meV an atom lower, which isn't used.", "series": ["Thermal ALD on CoAl(110) with Al(C2H5)3, in which the metal's precursor changes", "Thermal ALD on CoAl(110) from Co(acac)3, in which the co-reactant changes", "Thermal ALD from Co(acac)3 and Al(C2H5)3, in which the film or its face changes"], "conditions": "Co(acac)3 at 10 Pa for 2 s, then Al(C2H5)3 at 100 Pa for 10 s, each followed by 5 s in vacuum. Single Al(C2H5)3 units are in equilibrium with larger molecules, which are taken to land as such units with no barrier.", "method": {"slab": "The slab was cut from the crystal at rev-vdW-DF2's lattice (a = 2.839 Å), and is 6.2 Å thick, with its lowest 50% of atoms held and Al and Co outermost. It's the face that NiAl and RhAl have lowest in rev-vdW-DF2, and its surface energy is 5% above that of CoAl's own lowest, (210), at the middle of the film's range of chemical potentials.", "dft": "Plane-wave PAW DFT in our DFT code. Each adsorbed fragment and each step was calculated alone on a slab about 11 to 14 Å wide. Learned potentials proposed poses and paths, and rev-vdW-DF2 gave the structures and the adsorbates' harmonic vibrations. r²SCAN+rVV10, optB88-vdW and RPBE are single points on those. optB88-vdW is close kin to rev-vdW-DF2, so their agreement shows little. RPBE has no dispersion, and can leave a molecule unbound on those structures, which acts as a false barrier to its landing, so its kinetics means little for bulky precursors. r²SCAN+rVV10 would make this slab a magnet, so for states with a moment it ran without spin, and rev-vdW-DF2's change with spin was added. ", "network": "The steps were listed by rule: the loss of each ligand, the scissions of small fragments, chosen transfers of H and of ligands, and the ways to volatile products. A step outside that list may be faster. A metal complex or silane that any of our cycles doses is taken only in the pose in which it lands, even where a step makes it on the face. Some have a form that is lower by 0.2 to about 2 eV, so such a step can be far too slow. A larger ligand breaks down only by the one or two routes that a rough search with the learned potential PET-MAD found easiest, and takes H in one order. That choice matters: for one Ru precursor, adding other cycles' carbon fragments cut the growth 7 to 600 times, and the precursor's own deposition thousands of times. The co-reactant by itself runs on all this cycle's steps, which depend on the precursor's ligands, so its own deposit, and whether growth counts as self-limited, can differ greatly between cycles on one face.", "rates": "Harmonic transition-state theory, on the adsorbates' own modes less a saddle's lowest, with those under 50 cm⁻¹ raised to that, and ideal gases with their full entropy. There's no tunnelling, and equivalent paths count once. Diffusion and a molecule's landing in its adsorbed state are assumed to have no barrier. An atom joins or leaves a solid, with no barrier, as a bare adatom. On a flat face a lone one usually lies well above the solid, so the last ligand may leave more easily at a real step or island. A metal atom can also do so with one of the face's O, as at a kink, and in a further run with one halogen. Either can give etching, which may or may not be real. Where DFT's layers of a compound film's own elements, or of Al or Zn, gather into islands, atoms also pass straight between those and the solids, which can speed etching as well as growth, though a step's values are a lone adatom's. Other atoms first have to leave theirs.", "simulation": "Our own mean-field rate equations, with 15 sites a nm² and nothing fitted to measurements, ran from the clean face for up to 100 cycles. Residues can go on building up for thousands, so even a growth that isn't marked as still changing may later fall, or stop. By-products never return, one with a metal, Si or B but no C or H leaves no faster than its vapour pressure in that functional allows (where it isn't also a reactant, and the calculated solids and 100 Pa of O2 can make it up; RPBE's is often many powers of ten above the others', and can give false etching), and the face keeps its structure. In a cycle, residues stay on top and block the face, and a solid that their chemical potentials favour is only noted. The precursor was also run by itself, on the steps that all its cycles on this face share, and once more with its metal's carbides, nitrides, oxides and phosphides free to grow and one atomic layer of the film within reach. Any carbon of its own can also become graphite, with no barrier, in a third such run, and in no other. In those three its own O, and its N except on a nitride, are crowded as its other fragments are. No other solid has a surface of its own, so the model can miss the growth of an oxide that ends a real window. The cycles ended sooner only where they repeated exactly, or were very slow to integrate. Any others are marked as still changing if their deposit varied by over 5% plus 0.005 atoms a nm² in the last 30, unless they swing. A swing's mean can depend on the time steps. The metal and each calculated compound of the film's two elements can grow, with no barrier to nucleation or to mixing, though a bare metal atom reaches a compound only through its pure solid, and one atomic layer of the earlier film can react in each cycle, or in the whole of a reactant's run by itself. Many windows rest on that depth. Bare foreign adatoms that are under 1e-20 a site name no solid, unless the face also holds islands of them, or bare carbon chains.", "crowding": "A fragment's binding weakens as in DFT's layers of it, or of one with the same two or more atoms other than H, and steeply beyond the densest, which a small cell can make too sharp for a large ligand. Any other, and NH3, is raised by the layer's spreading pressure times its van der Waals footprint, and if it's volatile by at most its binding. Any attraction in DFT's layers is left out, unless single atoms gather into islands. A gas with a calculated vapour pressure counts as volatile above 1e-4 Pa, a sharp switch that can itself start or stop the growth. Only this cycle's own layers lend their curves, so another cycle on this face may crowd the same fragment differently. A molecule that may lie on top of the layer takes almost no room, so one that evaporates slowly can pile up past a layer. A metal complex's saddle is raised as its reactants are, and any other by the mean of its two sides. There are no hydrogen bonds between unlike species, so NH3 and H2O are hindered too much. In 5678 of our rev-vdW-DF2 calculations of a fragment or a saddle in a layer of another, made after this rule was chosen, the mean rise was 0.52 eV, and 0.80 eV by this rule, whose mean error was 0.50 eV (77% of the rises' mean size). 40% of those layers were of O, CO, Cl or F, and 75% on pure metals. A full layer can jam, since a step's products need their whole size in it, which can give a false lack of growth. Growth can be very sensitive to those sizes: making one residue 7% smaller cut one cycle's a hundredfold, and giving fragments that differ only in H their own sizes, in place of one, moved some onsets by over 200 K, in several functionals alike. The model also assumes that H crowds only H, that bare metal atoms crowd only each other, that a co-reactant's own O, N, halogen, Si, B, Al or Zn species crowd only each other (but for O beside a halide or oxide precursor), and that all the rest crowd each other. In DFT's layers those groups do crowd each other. The assumption stands in for a real layer's defects and for reactions on top of it, so the groups' amounts can add up to more than a real face holds. One further run has a single group. Where a layer was calculated in two cells, and its lone fragment binds more strongly in the wider one than in the narrower, that gain is left out, as is any smaller repulsion."}, "checks_against_measurements": ["This model missed our pass mark against published processes (70% of each outcome right, and temperatures within 50 K, better than guessing their median and 75% in order). So did an earlier version, whose cases guided its changes. It ran at its own doses, on flat faces, and is fitted to no case, but wasn't built blind to any. Growth counted, self-limited or not, at any temperature that the paper tried, unless one foreign solid stayed favoured. The figures are rev-vdW-DF2's. Its new cases are too few for a pass. Of 6 processes that grew the metal, it grew it in 3, but all of those are just old cases with one more dose. In 6 that grew an oxide or a nitride, it grew no metal, but nothing else either. For 7 precursors, its temperatures of decomposition were a mean 219 K from the published ones (42% of the absolute temperature; +162 K with its sign), or 120 K (23%; +40 K) if their carbon can become graphite, against 85 K for guessing their median. Many of the published ones are only upper bounds, and one is disputed. On the old cases, which are no test of the changes, it grew the metal in 19 of the 24 that did (RPBE in 4, and rev-vdW-DF2 in 2 if every adsorbate crowds every other), and wrongly in 3 of the 11 that didn't. It was off by 78 K (16%; +58 K) in 18 lowest reported temperatures of growth, against 47 K for guessing, and by 267 K (50%; +255 K) in 8 of decomposition, or 126 K (24%; +37 K) with graphite, against 86 K. Temperatures outside 50 to 650 °C count as those ends, and without graphite 9 of the 15 precursors didn't decompose below 650 °C. Most of the processes that grew the metal burn the ligands of Ru, Rh or Ir, and none confirms the model's growth from a chloride, or of a silicide or an aluminide.", "Against the tabulated enthalpies of 26 whole reactions of 12 precursors (halides, carbonyls and RuO₄), for each molecule of precursor, the mean absolute error was 1.57 eV (47% of the mean size) in rev-vdW-DF2, 1.59 (47%) in r²SCAN+rVV10, 1.94 (57%) in optB88-vdW and 1.76 (52%) in RPBE. Every one was too far uphill in every method, so the methods' spread doesn't show this error. VASP repeated three of them in all but RPBE, and was a further 0.05 to 0.36 eV uphill (2% to 13% of the error). In rev-vdW-DF2, 93 differences between them of over 0.3 eV (5.1 on average) were 15% off, and 95% had the right sign. So rev-vdW-DF2 missed our pass mark (0.5 eV and 15%). For 3 that burn two precursors' ligands, the mean absolute error was 5.53 eV (8.9% of the mean size) in rev-vdW-DF2, 4.46 (7.1%) in r²SCAN+rVV10, 5.67 (9.1%) in optB88-vdW and 4.88 (7.8%) in RPBE. So rev-vdW-DF2 missed our pass mark (the same).", "Against 15 barriers of small molecules on Ru, Rh, Ir and NiAl, derived from measurements (three are those of functionals that match molecular beams, one of them RPBE), the mean absolute error was 0.41 eV (46% of the mean size) in rev-vdW-DF2, 0.50 (55%) in r²SCAN+rVV10, 0.35 (39%) in optB88-vdW and 0.16 (18%) in RPBE. On average rev-vdW-DF2 put the 7 from the gas 0.56 eV (77%) too low, the 5 splittings on the surface 0.29 eV (31%) too low and the 3 recombinations 0.28 eV (22%) too high. In rev-vdW-DF2, 29 differences between them of over 0.2 eV (0.87 on average) were 58% off, and 86% had the right sign. So rev-vdW-DF2 missed our pass mark (0.2 eV and 25%, with differences under 50% off and 85% right in sign). RPBE met it. Trends between faces are barely tested. No measured case had a halogen, a precursor or a large ligand, or was on Mo or a silicide.", "Against 9 binding energies of H, O and small molecules on Ru, Rh and Ir, derived from measurements, the mean absolute error was 0.33 eV (29% of the mean size) in rev-vdW-DF2, 0.49 (43%) in r²SCAN+rVV10, 0.33 (29%) in optB88-vdW and 0.29 (25%) in RPBE. In rev-vdW-DF2, all of them were too strong. RPBE's error is mostly that of NH₃ and two alkanes, which it binds too weakly or not at all. In rev-vdW-DF2, 7 differences between them of over 0.2 eV (0.61 on average) were 25% off, and 100% had the right sign. So rev-vdW-DF2 missed our pass mark (0.2 eV and 25%, with differences under 50% off and 85% right in sign). Trends between faces are barely tested. No measured case had a halogen, a precursor or a large ligand, or was on Mo or a compound."], "this_network": {"fragments": 72, "steps": {"with a saddle": 97, "with no saddle on their lowest proposed path": 3, "with an estimated top": 3}, "layers": 14}, "how_steps_are_given": "Each functional's list is the reaction energy and the barrier (electronic, in eV), and log10 of the rate constant per second at 200, 300 and 400 °C. All are for the bare face, and count from reactants that lie apart, so crowding changes them. A rate is the constant times each reactant's coverage, and a landing's is for one site at its dose's pressure. The bonds and the prefactor are rev-vdW-DF2's, and the prefactor goes with the electronic barrier at 300 °C. The lists of fastest steps rank only scissions, chosen transfers and desorption, and not additions or most other reverse steps, which may be faster.", "cycle": {"simulation": "rev-vdW-DF2's at 400 °C", "outcome": "no growth of CoAl, with solid Al2O3 favoured", "route": "A closed route for one unit of film, which doesn't run at any useful rate. It's pieced together from the commonest steps in any of that simulation's cycles, with a preference for taking up a co-reactant and for ordinary by-products.", "net": {"reaction": "Co(acac)3(g) + Al(C2H5)3(g) → CoAl(s) + 15/2 C2H4(g) + 6 CO(g) + 3 H2(g)", "electronic energy, and free energy at 200, 300 and 400 °C with each gas at 1 bar, in eV": {"rev-vdW-DF2": [12.58, 0.69, -1.46, -3.6], "r²SCAN+rVV10": [14.41, 2.51, 0.36, -1.77], "optB88-vdW": [12.42, 0.53, -1.62, -3.76], "RPBE": [9.28, -2.61, -4.76, -6.9]}, "agreement": "The functionals disagree on the sign at 300 °C, where they differ by up to 5.12 eV, or 250% of its mean size.", "by_other_methods": {"about": "Enthalpy at 298 K, partly from measurement. The gases and the solid's free atoms are in each method, in Gaussians, with rev-vdW-DF2's vibrations. The atoms condense by their elements' measured enthalpies of sublimation (CRC Handbook, 2000), and a compound forms from its elements in rev-vdW-DF2. It has no spin–orbit coupling, whose lowering of a heavy atom would put deposition further downhill. No rate or simulation uses it. Against the tabulated enthalpies of 12 reductions of gaseous halides and oxides by H₂, the mean absolute error was 0.46 eV (20% of the mean size) in ωB97M-V, 0.55 (23%) in ωB97M(2) and 0.35 (15%) in CCSD(T). So ωB97M-V missed our pass mark (0.5 eV and 15%). On the 26 reactions by which the slabs' methods were checked, the mean absolute error was 0.72 eV (21% of the mean size) in ωB97M-V, 0.85 (25%) in ωB97M(2) and 0.32 (9.4%) in CCSD(T). On the 3 that burn ligands, the mean absolute error was 1.68 eV (2.7% of the mean size) in ωB97M-V, 1.68 (2.7%) in ωB97M(2) and 0.32 (2.1%) in CCSD(T) (on the 1 that gave a value). No scored case had Rh or Ir. The double hybrid ωB97M(2) can break down on Ni and Co complexes: it gives 4.0 eV for Ni(CO)4 → Ni + 4 CO, over twice CCSD(T)'s 1.9. No scored case had Co.", "enthalpy_at_25_°C_eV": {"ωB97M-V": 8.99, "ωB97M(2)": 9.73}}}, "doses": [{"dose": "Co(acac)3", "sum": "1/7 Co2Al9(s) + Co(acac)3(g) + 21/2 CCCCC* + 9/2 CCC* → 9/7 CoAl(s) + 15 CCCHCC* + 6 CO(g) + 3 H2(g)", "steps": [{"step": "Co(acac)3(g) → Co(acac)3*", "rev-vdW-DF2": [-2.26, 0.0, 3.6, 3.6, 3.6], "r²SCAN+rVV10": [-2.81, 0.0, 3.6, 3.6, 3.6], "optB88-vdW": [-2.21, 0.0, 3.6, 3.6, 3.6], "RPBE": [1.4, 1.4, -20.6, -18.0, -16.2]}, {"step": "Co(acac)3* → Co(CH3C(O)CHC(CH2)O)(acac)2* + H*", "rev-vdW-DF2": [-1.27, 0.17, 11.9, 12.0, 12.1], "r²SCAN+rVV10": [-1.25, 0.2, 11.6, 11.8, 11.9], "optB88-vdW": [-1.11, 0.25, 11.1, 11.4, 11.5], "RPBE": [0.01, 10.1, 10.6, 10.9], "bonds_at_the_saddle": "C–H 1.35 Å", "log10_prefactor": 13.5}, {"step": "Co(CH3C(O)CHC(CH2)O)(acac)2* → Co(acac)2* + CH3C(O)CHC(CH2)O*", "note": "Its lowest proposed path had no saddle. Any further barrier is the height of a pose on that path over the lowest one.", "rev-vdW-DF2": [-1.16, 0.19, 11.8, 12.2, 12.5], "r²SCAN+rVV10": [-1.12, 10.7, 11.3, 11.7], "optB88-vdW": [-1.0, 0.2, 11.7, 12.2, 12.5], "RPBE": [-1.45, 0.0, 13.0, 13.1, 13.1], "log10_prefactor": 13.9}, {"step": "Co(acac)2* → Co(CH3C(O)CHC(CH2)O)(acac)* + H*", "rev-vdW-DF2": [-0.17, 0.57, 8.5, 9.3, 9.9], "r²SCAN+rVV10": [-0.16, 0.56, 8.7, 9.4, 10.0], "optB88-vdW": [-0.28, 0.58, 8.4, 9.2, 9.8], "RPBE": [-0.62, 0.63, 7.8, 8.8, 9.4], "bonds_at_the_saddle": "C–H 1.52 Å", "log10_prefactor": 14.3}, {"step": "Co(CH3C(O)CHC(CH2)O)(acac)* → Co(acac)* + CH3C(O)CHC(CH2)O*", "note": "Its top is the highest of several saddles.", "rev-vdW-DF2": [-0.45, 0.68, 6.3, 7.5, 8.4], "r²SCAN+rVV10": [-0.1, 1.8, 3.9, 5.3], "optB88-vdW": [-0.27, 0.66, 6.5, 7.7, 8.5], "RPBE": [-0.25, 0.25, 10.8, 11.3, 11.6], "bonds_at_the_saddle": "Co–O 1.98 Å", "log10_prefactor": 13.5}, {"step": "Co(acac)* → Co(CH3C(O)CHC(CH2)O)* + H*", "rev-vdW-DF2": [-0.31, 0.85, 5.7, 7.1, 8.1], "r²SCAN+rVV10": [0.86, 5.6, 7.0, 8.0], "optB88-vdW": [-0.26, 0.84, 5.8, 7.2, 8.2], "RPBE": [-0.51, 0.45, 10.0, 10.7, 11.1], "bonds_at_the_saddle": "C–H 1.47 Å", "log10_prefactor": 14.6}, {"step": "Co(CH3C(O)CHC(CH2)O)* → Co* + CH3C(O)CHC(CH2)O*", "rev-vdW-DF2": [-0.03, 0.49, 6.9, 7.7, 8.4], "r²SCAN+rVV10": [0.1, 6.6, 7.5, 8.2], "optB88-vdW": [0.03, 0.51, 6.7, 7.6, 8.2], "RPBE": [0.47, 0.95, 2.0, 3.7, 4.9], "bonds_at_the_saddle": "Co–O 2.30 Å", "log10_prefactor": 12.1}, {"step": "CH3C(O)CHC(CH2)O* → CH3CCHC(CH2)O* + O*", "times": "3", "rev-vdW-DF2": [-0.26, 0.77, 5.6, 6.9, 7.9], "r²SCAN+rVV10": [-0.47, 0.78, 5.4, 6.8, 7.7], "optB88-vdW": [-0.35, 0.71, 6.2, 7.4, 8.3], "RPBE": [-0.2, 0.93, 3.9, 5.5, 6.7], "bonds_at_the_saddle": "C–O 1.95 Å", "log10_prefactor": 13.7}, {"step": "CH3CCHC(CH2)O* → CH3CCHCCH2* + O*", "times": "3", "rev-vdW-DF2": [-0.65, 0.54, 8.4, 9.3, 9.9], "r²SCAN+rVV10": [-0.66, 0.66, 7.0, 8.1, 8.9], "optB88-vdW": [-0.71, 8.6, 9.4, 10.0], "RPBE": [0.61, 7.6, 8.6, 9.3], "bonds_at_the_saddle": "C–O 1.75 Å", "log10_prefactor": 14.0}, {"step": "CH3CCHCCH2* → CH3CCHCCH* + H*", "times": "3", "rev-vdW-DF2": [-0.69, 0.2, 12.2, 12.4, 12.5], "r²SCAN+rVV10": [-0.86, 0.14, 12.9, 12.9, 13.0], "optB88-vdW": [-0.63, 0.28, 11.3, 11.7, 11.9], "RPBE": [-0.6, 0.27, 11.4, 11.8, 12.0], "bonds_at_the_saddle": "C–H 1.53 Å", "log10_prefactor": 14.2}, {"step": "CH3CCHCCH* → CH2CCHCCH* + H*", "times": "3", "rev-vdW-DF2": [-0.32, 0.72, 5.9, 7.0, 7.8], "r²SCAN+rVV10": [-0.46, 0.74, 5.7, 6.9, 7.7], "optB88-vdW": [-0.22, 0.86, 4.5, 5.8, 6.8], "RPBE": [-0.15, 0.93, 3.7, 5.2, 6.3], "bonds_at_the_saddle": "C–H 1.55 Å", "log10_prefactor": 13.4}, {"step": "CH2CCHCCH* → CHCCHCCH* + H*", "times": "3", "rev-vdW-DF2": [-0.4, 0.42, 9.7, 10.2, 10.6], "r²SCAN+rVV10": [-0.47, 0.4, 9.8, 10.4, 10.8], "optB88-vdW": [-0.3, 0.53, 8.5, 9.2, 9.8], "RPBE": [-0.24, 0.57, 8.0, 8.8, 9.5], "bonds_at_the_saddle": "C–H 1.57 Å", "log10_prefactor": 13.9}, {"step": "CHCCHCCH* → CHCCHCC* + H*", "times": "3", "rev-vdW-DF2": [-0.05, 0.84, 5.5, 6.9, 7.9], "r²SCAN+rVV10": [-0.09, 0.86, 5.3, 6.7, 7.7], "optB88-vdW": [-0.03, 0.87, 5.2, 6.6, 7.6], "RPBE": [-0.02, 0.88, 5.1, 6.5, 7.6], "bonds_at_the_saddle": "C–H 1.53 Å", "log10_prefactor": 14.3}, {"step": "CHCCHCC* → CCCHCC* + H*", "times": "3", "rev-vdW-DF2": [0.23, 1.04, 3.6, 5.3, 6.6], "r²SCAN+rVV10": [0.2, 1.13, 2.6, 4.5, 5.9], "optB88-vdW": [0.27, 1.06, 3.4, 5.2, 6.4], "RPBE": [0.28, 1.09, 3.0, 4.8, 6.1], "bonds_at_the_saddle": "C–H 1.60 Å", "log10_prefactor": 14.5}, {"step": "CCC* → C2* + C*", "times": "3", "rev-vdW-DF2": [-0.07, 1.19, 0.1, 2.3, 3.8], "r²SCAN+rVV10": [-0.11, 1.14, 0.7, 2.8, 4.3], "optB88-vdW": [-0.14, 1.2, 0.0, 2.2, 3.8], "RPBE": [0.18, 1.41, -2.2, 0.4, 2.2], "bonds_at_the_saddle": "C–C 1.86 Å", "log10_prefactor": 12.8}, {"step": "CCC* + C2* → CCCCC*", "times": "3/2", "rev-vdW-DF2": [-0.12, 1.27, -0.6, 1.8, 3.4], "r²SCAN+rVV10": [-0.07, 1.3, -0.8, 1.6, 3.2], "optB88-vdW": [-0.07, 1.37, -1.5, 1.0, 2.8], "RPBE": [-0.06, 1.24, -0.2, 2.1, 3.7], "bonds_at_the_saddle": "C–C 1.91 Å", "log10_prefactor": 13.0}, {"step": "CCCCC* + H* → CCCHCC*", "times": "12", "rev-vdW-DF2": [-0.65, 1.01, 2.6, 4.4, 5.7], "r²SCAN+rVV10": [-0.72, 1.01, 2.6, 4.4, 5.7], "optB88-vdW": [-0.66, 1.03, 2.3, 4.2, 5.5], "RPBE": [-0.85, 0.91, 3.7, 5.3, 6.5], "bonds_at_the_saddle": "C–H 1.61 Å", "log10_prefactor": 13.3}, {"step": "1/7 Co2Al9(s) → 2/7 CoAl(s) + Al*", "reaction_energy_eV": {"rev-vdW-DF2": -0.38, "r²SCAN+rVV10": -0.4, "optB88-vdW": -0.4, "RPBE": -0.17}}, {"step": "C2* → 2 C*", "times": "3/2", "rev-vdW-DF2": [-0.5, 1.18, 0.6, 2.8, 4.3], "r²SCAN+rVV10": [-0.77, 1.17, 0.7, 2.9, 4.3], "optB88-vdW": [-0.38, 1.28, -0.5, 1.8, 3.5], "RPBE": [-0.2, 1.53, -3.1, -0.4, 1.6], "bonds_at_the_saddle": "C–C 2.00 Å", "log10_prefactor": 13.1}, {"step": "C* + O* → CO*", "times": "6", "rev-vdW-DF2": [-0.25, 1.7, -4.5, -1.4, 0.8], "r²SCAN+rVV10": [-0.12, 1.91, -6.7, -3.2, -0.8], "optB88-vdW": [-0.19, 1.76, -5.2, -1.9, 0.3], "RPBE": [-0.82, 1.52, -2.6, 0.2, 2.1], "bonds_at_the_saddle": "C–O 1.75 Å", "log10_prefactor": 13.5}, {"step": "CO* → CO(g)", "times": "6", "rev-vdW-DF2": [2.3, 2.3, -7.9, -3.8, -0.9], "r²SCAN+rVV10": [2.53, 2.53, -10.3, -5.8, -2.6], "optB88-vdW": [2.23, 2.23, -7.1, -3.2, -0.4], "RPBE": [1.9, 1.9, -3.6, -0.3, 2.1], "log10_prefactor": 16.4}, {"step": "2 H* → H2*, with no saddle by assumption", "times": "3", "note": "Many starts of H2* fell apart as they relaxed on the learned potential PET-MAD, so the simulation lets it split and rejoin with no saddle, beside any path that has one. DFT didn't test that.", "reaction_energy_eV": {"rev-vdW-DF2": 1.43, "r²SCAN+rVV10": 1.67, "optB88-vdW": 1.3, "RPBE": 1.2}}, {"step": "H2* → H2(g)", "times": "3", "rev-vdW-DF2": [0.04, 0.04, 11.6, 11.5, 11.4], "r²SCAN+rVV10": [0.04, 0.04, 11.7, 11.6, 11.5], "optB88-vdW": [0.05, 0.05, 11.5, 11.4, 11.3], "RPBE": [0.0, 0.0, 12.1, 11.9, 11.8], "log10_prefactor": 11.9}, {"step": "Co* → Co(s)", "note": "r²SCAN+rVV10's energy is left out, since the adatom's borrowed change with spin wouldn't cancel against the solid's own. That functional's simulation still uses it.", "reaction_energy_eV": {"rev-vdW-DF2": -0.96, "optB88-vdW": -0.91, "RPBE": -0.7}}, {"step": "Co(s) + Al* → CoAl(s)", "reaction_energy_eV": {"rev-vdW-DF2": -0.65, "r²SCAN+rVV10": -0.53, "optB88-vdW": -0.62, "RPBE": -0.77}}]}, {"dose": "Al(C2H5)3", "sum": "2/7 CoAl(s) + Al(C2H5)3(g) + 15 CCCHCC* → 1/7 Co2Al9(s) + 21/2 CCCCC* + 15/2 C2H4(g) + 9/2 CCC*", "steps": [{"step": "Al(C2H5)3(g) → Al(C2H5)3*", "rev-vdW-DF2": [-1.7, 0.0, 4.9, 4.8, 4.8], "r²SCAN+rVV10": [-1.89, 0.0, 4.9, 4.8, 4.8], "optB88-vdW": [-1.68, 0.0, 4.9, 4.8, 4.8], "RPBE": [-0.24, 0.0, 1.4, 1.2, 1.0]}, {"step": "Al(C2H5)3* → Al(C2H5)2* + C2H5*", "note": "Its lowest proposed path had no saddle. Any further barrier is the height of a pose on that path over the lowest one.", "rev-vdW-DF2": [-0.58, 0.0, 13.0, 12.8, 12.7], "r²SCAN+rVV10": [-0.84, 0.0, 13.0, 13.1, 13.1], "optB88-vdW": [-0.42, 0.05, 12.5, 12.4, 12.4], "RPBE": [-0.45, 0.28, 10.0, 10.4, 10.7], "log10_prefactor": 12.8}, {"step": "Al(C2H5)2* → Al(C2H5)* + C2H5*", "rev-vdW-DF2": [-0.44, 0.01, 12.4, 12.4, 12.4], "r²SCAN+rVV10": [0.02, 12.3, 12.3, 12.3], "optB88-vdW": [-0.36, 0.02, 12.3, 12.3, 12.4], "RPBE": [-0.45, 0.03, 12.2, 12.2, 12.3], "bonds_at_the_saddle": "Al–C 2.40 Å", "log10_prefactor": 12.5}, {"step": "CCCHCC* → CCCCC* + H*", "times": "15", "rev-vdW-DF2": [0.65, 1.65, -2.8, 0.0, 2.0], "r²SCAN+rVV10": [0.72, 1.73, -3.5, -0.6, 1.5], "optB88-vdW": [0.66, 1.7, -3.2, -0.3, 1.7], "RPBE": [0.85, 1.76, -3.9, -0.9, 1.2], "bonds_at_the_saddle": "C–H 1.61 Å", "log10_prefactor": 14.6}, {"step": "CCCCC* → CCC* + C2*", "times": "9/2", "rev-vdW-DF2": [0.12, 1.4, -1.5, 2.9], "r²SCAN+rVV10": [0.07, 1.37, 1.3, 3.1], "optB88-vdW": [0.07, 1.44, -1.9, 0.7, 2.6], "RPBE": [0.06, 1.3, -0.4, 2.0, 3.6], "bonds_at_the_saddle": "C–C 1.91 Å", "log10_prefactor": 13.4}, {"step": "Al(C2H5)* → Al* + C2H5*", "rev-vdW-DF2": [0.57, 1.26, -0.9, 1.3, 2.9], "r²SCAN+rVV10": [0.53, 1.35, -1.8, 0.6, 2.3], "optB88-vdW": [0.69, 1.35, -1.9, 0.5, 2.2], "RPBE": [1.09, 1.71, -5.8, -2.7, -0.5], "bonds_at_the_saddle": "Al–C 2.45 Å", "log10_prefactor": 12.4}, {"step": "C2H5* → C2H4* + H*", "times": "3", "rev-vdW-DF2": [-0.72, 0.17, 11.3, 11.5, 11.6], "r²SCAN+rVV10": [-0.82, 0.14, 11.6, 11.7, 11.8], "optB88-vdW": [-0.62, 0.28, 10.2, 10.5, 10.8], "RPBE": [-0.54, 0.32, 9.7, 10.1, 10.4], "bonds_at_the_saddle": "C–H 1.44 Å", "log10_prefactor": 13.0}, {"step": "C2* + H* → CHC*", "times": "9/2", "rev-vdW-DF2": [-0.28, 1.02, 2.3, 4.2, 5.5], "r²SCAN+rVV10": [-0.32, 1.02, 2.3, 4.2, 5.5], "optB88-vdW": [-0.27, 1.06, 1.8, 3.8, 5.2], "RPBE": [-0.35, 0.99, 2.5, 4.4, 5.7], "bonds_at_the_saddle": "C–H 1.62 Å", "log10_prefactor": 13.1}, {"step": "CHC* + H* → CH2C*", "times": "9/2", "rev-vdW-DF2": [0.02, 0.92, 3.8, 5.5, 6.7], "r²SCAN+rVV10": [0.06, 0.96, 3.3, 5.1, 6.4], "optB88-vdW": [0.0, 0.95, 3.4, 5.2, 6.5], "RPBE": [-0.16, 0.81, 4.9, 6.4, 7.5], "bonds_at_the_saddle": "C–H 1.48 Å", "log10_prefactor": 13.6}, {"step": "CH2C* + H* → CH2CH*", "times": "9/2", "rev-vdW-DF2": [0.51, 0.88, 3.4, 5.1, 6.2], "r²SCAN+rVV10": [0.62, 1.01, 2.1, 4.0, 5.3], "optB88-vdW": [0.47, 0.86, 3.6, 5.2, 6.4], "RPBE": [0.46, 0.91, 3.1, 4.8, 6.0], "bonds_at_the_saddle": "C–H 1.58 Å", "log10_prefactor": 12.8}, {"step": "CH2CH* + H* → C2H4*", "times": "9/2", "rev-vdW-DF2": [0.2, 0.5, 7.4, 8.4, 9.1], "r²SCAN+rVV10": [0.22, 7.3, 8.3, 9.0], "optB88-vdW": [0.18, 7.3, 8.3, 9.0], "RPBE": [0.16, 0.51, 7.4, 8.3, 9.0], "bonds_at_the_saddle": "C–H 1.70 Å", "log10_prefactor": 12.8}, {"step": "C2H4* → C2H4(g)", "times": "15/2", "rev-vdW-DF2": [1.4, 1.4, 2.4, 5.0, 6.7], "r²SCAN+rVV10": [1.69, 1.69, -0.7, 2.4, 4.5], "optB88-vdW": [1.25, 1.25, 4.0, 6.3, 7.8], "RPBE": [0.61, 0.61, 10.8, 11.9, 12.6], "log10_prefactor": 17.2}, {"step": "2/7 CoAl(s) + Al* → 1/7 Co2Al9(s)", "reaction_energy_eV": {"rev-vdW-DF2": 0.38, "r²SCAN+rVV10": 0.4, "optB88-vdW": 0.4, "RPBE": 0.17}}]}]}, "competing_reactions": {"fastest_steps_of_each_reactant_and_ligand": {"Co(acac)3*": [{"step": "Co(acac)3* → Co(CH3C(O)CHC(CH2)O)(acac)2* + H*", "values": "as above"}, {"step": "Co(acac)3* → Co(acac)2* + acac*", "note": "Its top is the highest of several saddles.", "rev-vdW-DF2": [-2.08, 0.36, 10.1, 10.7, 11.2], "r²SCAN+rVV10": [-2.05, 6.8, 8.0, 8.9], "optB88-vdW": [-1.8, 0.32, 10.6, 11.1, 11.5], "RPBE": [-1.2, 0.06, 13.0, 13.1, 13.1], "bonds_at_the_saddle": "Co–O 2.11 Å", "log10_prefactor": 13.9}, {"step": "Co(acac)3* → Co(acac)3(g)", "rev-vdW-DF2": [2.26, 2.26, -1.8, 2.5, 5.5], "r²SCAN+rVV10": [2.81, 2.81, -7.7, -2.3, 1.3], "optB88-vdW": [2.21, 2.21, -1.3, 2.9, 5.8], "RPBE": [-1.4, 0.0, 13.0, 13.1, 13.1], "log10_prefactor": 22.4}], "Al(C2H5)3*": [{"step": "Al(C2H5)3* → Al(C2H5)2* + C2H5*", "values": "as above"}, {"step": "Al(C2H5)3* → Al(C2H5)3(g)", "rev-vdW-DF2": [1.7, 1.7, 1.0, 4.0, 6.1], "r²SCAN+rVV10": [1.89, 1.89, 2.3, 4.6], "optB88-vdW": [1.68, 1.68, 1.2, 4.2, 6.2], "RPBE": [0.24, 0.24, 13.0, 13.1, 13.1], "log10_prefactor": 18.9}], "acac*": [{"step": "acac* → CH3C(O)CHC(CH2)O* + H*", "rev-vdW-DF2": [-0.35, 0.56, 8.0, 8.9, 9.5], "r²SCAN+rVV10": [-0.32, 0.63, 7.3, 8.3, 9.0], "optB88-vdW": [-0.31, 0.61, 7.5, 8.4, 9.1], "RPBE": [-0.24, 0.73, 6.2, 7.4, 8.2], "bonds_at_the_saddle": "C–H 1.50 Å", "log10_prefactor": 13.8}, {"step": "acac* → CH3CCHC(CH3)O* + O*", "rev-vdW-DF2": [-0.28, 0.57, 7.5, 8.5, 9.3], "r²SCAN+rVV10": [-0.36, 0.65, 6.7, 7.8, 8.6], "optB88-vdW": [-0.37, 0.45, 8.8, 9.6, 10.1], "RPBE": [-0.24, 0.53, 7.9, 8.9, 9.5], "bonds_at_the_saddle": "C–O 1.76 Å", "log10_prefactor": 13.5}, {"step": "acac* → CH3C(CH)O* + CH3CO*", "rev-vdW-DF2": [-0.08, 0.64, 7.1, 8.2, 9.0], "r²SCAN+rVV10": [-0.05, 0.81, 5.2, 6.7, 7.7], "optB88-vdW": [-0.1, 0.61, 7.4, 8.5, 9.3], "RPBE": [-0.33, 0.48, 8.7, 9.6, 10.2], "bonds_at_the_saddle": "C–C 1.85 Å", "log10_prefactor": 13.8}], "C2H5*": [{"step": "C2H5* → C2H4* + H*", "values": "as above"}, {"step": "C2H5* → CH3CH* + H*", "rev-vdW-DF2": [-0.45, 0.26, 11.0, 11.4, 11.6], "r²SCAN+rVV10": [-0.55, 0.31, 10.5, 11.0, 11.3], "optB88-vdW": [0.3, 10.6, 11.0, 11.3], "RPBE": [-0.37, 0.3, 10.7, 11.1, 11.4], "bonds_at_the_saddle": "C–H 1.65 Å", "log10_prefactor": 13.7}, {"step": "C2H5* → CH2* + CH3*", "rev-vdW-DF2": [0.01, 1.11, 1.3, 3.4, 4.8], "r²SCAN+rVV10": [-0.18, 1.2, 0.4, 2.6, 4.1], "optB88-vdW": [0.13, 1.13, 3.2, 4.6], "RPBE": [0.19, 1.2, 0.4, 2.6, 4.1], "bonds_at_the_saddle": "C–C 2.01 Å", "log10_prefactor": 13.1}]}, "the_precursor_alone": {"about": "One dose and purge of the precursor on the clean face at 400 °C, in rev-vdW-DF2's simulation.", "gases_given_off_less_taken_up_per_nm2": {"H2(g)": 6.4, "Co(acac)3(g)": -0.66, "CO(g)": 0.4}, "left_on_each_nm2": {"O*": 3.6, "CCCHCC*": 1.0, "CCC*": 0.97, "Co*": 0.23, "C*": 0.23, "CCCCC*": 0.21}, "one_of_its_routes": "Co(acac)3(g) → Co(s) + 3 CCCHCC* + 9 H2(g) + 6 O*", "steps": [{"step": "Co(acac)3(g) → Co(acac)3*", "values": "as above"}, {"step": "Co(acac)3* → Co(CH3C(O)CHC(CH2)O)(acac)2* + H*", "values": "as above"}, {"step": "Co(CH3C(O)CHC(CH2)O)(acac)2* → Co(acac)2* + CH3C(O)CHC(CH2)O*", "values": "as above"}, {"step": "Co(acac)2* → Co(CH3C(O)CHC(CH2)O)(acac)* + H*", "values": "as above"}, {"step": "Co(CH3C(O)CHC(CH2)O)(acac)* → Co(acac)* + CH3C(O)CHC(CH2)O*", "values": "as above"}, {"step": "Co(acac)* → Co(CH3C(O)CHC(CH2)O)* + H*", "values": "as above"}, {"step": "Co(CH3C(O)CHC(CH2)O)* → Co* + CH3C(O)CHC(CH2)O*", "values": "as above"}, {"step": "CH3C(O)CHC(CH2)O* → CH3CCHC(CH2)O* + O*", "times": "3", "values": "as above"}, {"step": "CH3CCHC(CH2)O* → CH3CCHCCH2* + O*", "times": "3", "values": "as above"}, {"step": "CH3CCHCCH2* → CH3CCHCCH* + H*", "times": "3", "values": "as above"}, {"step": "CH3CCHCCH* → CH2CCHCCH* + H*", "times": "3", "values": "as above"}, {"step": "CH2CCHCCH* → CHCCHCCH* + H*", "times": "3", "values": "as above"}, {"step": "CHCCHCCH* → CHCCHCC* + H*", "times": "3", "values": "as above"}, {"step": "CHCCHCC* → CCCHCC* + H*", "times": "3", "values": "as above"}, {"step": "2 H* → H2*, with no saddle by assumption", "times": "9", "values": "as above"}, {"step": "H2* → H2(g)", "times": "9", "values": "as above"}, {"step": "Co* → Co(s)", "values": "as above"}]}, "by_thermodynamics": {"about": "Each reactant's most favourable overall reaction by itself or with the film, whatever its rate, among the calculated solids and this network's gases, by rev-vdW-DF2's free energy at 300 °C.", "Co(acac)3": {"reaction": "4 CoAl(s) + Co(acac)3(g) → 2 Al2O3(s) + 5 Co(s) + 39/4 C(s) + 21/4 CH4(g)", "electronic energy, and free energy at 200, 300 and 400 °C with each gas at 1 bar, in eV": {"rev-vdW-DF2": [-19.05, -21.28, -21.65, -22.0], "r²SCAN+rVV10": [-20.88, -23.1, -23.48, -23.82], "optB88-vdW": [-20.06, -22.29, -22.66, -23.01], "RPBE": [-15.67, -17.89, -18.27, -18.62]}, "agreement": "The functionals agree on the sign at 300 °C, where they differ by up to 5.21 eV, or 24% of its mean size."}, "Al(C2H5)3": {"reaction": "Al(C2H5)3(g) → 1/4 Al4C3(s) + 3/2 C(s) + 15/4 CH4(g)", "electronic energy, and free energy at 200, 300 and 400 °C with each gas at 1 bar, in eV": {"rev-vdW-DF2": [-2.5, -4.0, -4.27, -4.53], "r²SCAN+rVV10": [-2.67, -4.17, -4.44, -4.7], "optB88-vdW": [-2.47, -3.97, -4.24, -4.5], "RPBE": [-2.22, -3.72, -3.99, -4.25]}, "agreement": "The functionals agree on the sign at 300 °C, where they differ by up to 0.45 eV, or 11% of its mean size."}}, "decomposition_in_the_gas": {"method": "Single points in Gaussian bases in our DFT code, on PBE0-D3(BJ) structures, for the single steps that a search with the learned potential OrbMol-v2 found likeliest. Saddles have transition-state theory's rates, and bonds that break without one a ceiling, from rejoining at every collision. The rates are for 10 Pa of the vapour in 100 Pa of N2, and are forward ones alone, so less is lost where the products rejoin. Surfaces, chains and routes of several steps aren't counted, and can be far faster. Against 5 measured rates of silanes' and aluminium alkyls' eliminations at high pressure, the rates were off by a mean factor of 18.1 in ωB97M-V, 19.8 in PBE0-D3(BJ) and 86.0 in r²SCAN-D4. As free-energy barriers, in ωB97M-V, 8 differences between them of over 0.2 eV (0.68 on average) were 29% off, and 100% had the right sign. So ωB97M-V missed our pass mark (tenfold, with differences under 50% off and 85% right in sign). No transition metal's rate was checked, nor the slowing at low pressure. These rates aren't in the simulation.", "Co(acac)3": {"fastest_at_400_°C": "Co(acac)3 → Co(acac)2 + acac", "doubts": ["Some of these results are doubtful; see the notes after them."], "log10 of a ceiling on the calculated channels' forward rate per second at 200, 300 and 400 °C": {"ωB97M-V": [3.7, 6.5, 6.8], "PBE0-D3(BJ)": [6.1, 6.8, 6.8], "r²SCAN-D4": [-4.1, 0.7, 4.1], "ωB97M(2)": [-4.9, 0.1, 3.5]}, "notes_on_the_results": {"doubts": ["The fastest channel, Co(acac)3 → Co(acac)2 + acac, needs a change of spin, so its real rate may be lower by many powers of ten."]}}, "Al(C2H5)3": {"fastest_at_400_°C": "Al(C2H5)3 → AlH(C2H5)2 + C2H4", "log10 of the calculated channels' forward rate per second at 200, 300 and 400 °C": {"ωB97M-V": [-1.5, 1.0, 2.8], "PBE0-D3(BJ)": [-0.8, 1.6, 3.3], "r²SCAN-D4": [0.5, 2.6, 4.2], "ωB97M(2)": [-2.0, 0.6, 2.4], "CCSD(T)": [-1.8, 0.8, 2.6]}}}}, "simulated_growth": {"about": "Simulated every 25 °C. Growth is the metal's atoms a nm² in the last cycle, and counts from 0.15. It's unlimited, as in chemical vapour deposition, if it's over 30 or if a dose of the precursor by itself still deposits over a quarter as much after 200 to 1,900 s of it, on the shared steps, which lack any traps or routes that this cycle's add. That deposit may then still be changing, by tenfold or more. What one reactant deposits otherwise is named at about that share, and etching is a net loss of the metal. Such rates assume an endless supply of gas. Self-limited growth needn't be saturated, since the cycle may clear the residues that stop a reactant by itself. A window is where growth is self-limited, the metal's share of the deposit is within 9 at.% of the film's, the precursor doesn't go on depositing with its residues, and no foreign solid is named. One is named only if it's favoured at the end of every dose (in unlimited growth, of the precursor's), among the elements and the incomplete set of compounds, nearly all binary, that were calculated. The face also has to hold over one atom a nm² of each of its foreign elements, even if only in whole ligands, so a solid may be favoured within a window too. Of several, the one that gains most for each of its atoms is named, though another may be more stable. All four functionals put every checked deposition from a halide, a carbonyl or RuO4 too far uphill, by about half of its enthalpy's mean size, so a lack of growth, or etching, may be false even where they agree.", "doubt": "The precursor's carbon has no sink in the model's main runs, so any that stays shuts the face, and limits the growth by assumption. A lack of deposition by the precursor alone, or a window's upper end, is therefore no sign that it's stable. In the other limit, if its carbon can also become graphite with no barrier, which may be too easy, the precursor alone first goes on depositing at 550 °C in rev-vdW-DF2. Only bare C atoms and chains become graphite, so any other fragments can jam the face, and delay that by over 100 K.", "rev-vdW-DF2": {"outcomes": {"50 to 200 °C": "no growth of CoAl, with solid Al2O3 favoured", "225 to 325 °C": "no growth of CoAl, with solid Al2O3 favoured; the co-reactant by itself, from the clean face, goes on depositing its own metal", "350 to 400 °C": "no growth of CoAl, with solid Al2O3 favoured", "425 to 650 °C": "no growth of CoAl, with solid C favoured"}, "°C": [100, 150, 200, 250, 300, 350, 400], "Co in a cycle": [0, 0, 0, 0, 0, 0, 0], "Al in a cycle": [0, 0, 0.062, 0.22, 0.81, 0.24, 0.065], "Co from the precursor alone, with no sink for its carbon": [0, 0, 0, 0, 0, 0, 0.017], "Co from the precursor alone, if its residues can form solids, and its carbon graphite, with no barrier": [0, 0, 0, 0, 0, 0, 0], "atoms from Al(C2H5)3 alone, in one dose after a long exposure of the clean face": [0, 0.018, 0.054, 0.56, 0.5, 0.08, 0.026], "still_changing_in_the_last_cycle": "150, 200, 300 to 375, 450 and 500 °C", "C left in broken ligands by its first dose": [12, 11, 10, 10, 10, 10, 9.6], "at_400_°C_where_the_cycles_give_no_growth": {"left_on_each_nm2": {"Al*": 14, "Al(C2H5)*": 4.7, "O*": 3.5, "CCCHCC*": 1.9}}}, "r²SCAN+rVV10": {"outcomes": {"50 to 200 °C": "no growth of CoAl, with solid Al2O3 favoured", "225 to 275 °C": "no growth of CoAl, with solid Al2O3 favoured; the co-reactant by itself, from the clean face, goes on depositing its own metal", "300 to 475 °C": "the cycles deposit an excess of the co-reactant's metal, with solid Al2O3 favoured; the co-reactant by itself, from the clean face, goes on depositing its own metal", "500 to 550 °C": "the cycles deposit an excess of the co-reactant's metal, with solid C favoured; the co-reactant by itself, from the clean face, goes on depositing its own metal", "575 °C": "no growth of CoAl, with solid C favoured; the co-reactant by itself, from the clean face, goes on depositing its own metal", "600 to 650 °C": "no growth of CoAl, with solid C favoured"}, "°C": [100, 150, 200, 250, 300, 350, 400], "Co in a cycle": [0, 0, 0, 0, 0, 0, 0], "Al in a cycle": [0, 0, 1.4], "Co from the precursor alone, with no sink for its carbon": [0, 0, 0, 0, 0, 0, 0], "Co from the precursor alone, if its residues can form solids, and its carbon graphite, with no barrier": [0, 0, 0, 0.011, 0, 0, 0], "atoms from Al(C2H5)3 alone, in one dose after a long exposure of the clean face": [0, 0, 0.056, 0.58, 4.5, 1.3, 0.55], "still_changing_in_the_last_cycle": "200, 325 to 350, 400 to 475 and 525 to 550 °C", "C left in broken ligands by its first dose": [11, 11, 11, 11, 11, 10], "at_275_°C_where_the_cycles_give_no_growth": {"left_on_each_nm2": {"Al*": 14, "Al(C2H5)*": 4.7, "O*": 4.3, "CCCHCC*": 2.0}}}, "optB88-vdW": {"outcomes": {"50 to 275 °C": "no growth of CoAl, with solid Al2O3 favoured", "300 °C": "no growth of CoAl, with solid Al2O3 favoured; the co-reactant by itself, from the clean face, goes on depositing its own metal", "325 to 425 °C": "no growth of CoAl, with solid Al2O3 favoured", "450 to 650 °C": "no growth of CoAl, with solid C favoured"}, "°C": [100, 150, 200, 250, 300, 350, 400], "Co in a cycle": [0, 0, 0, 0, 0, 0, 0], "Al in a cycle": [0, 0, 0.061, 0.035, 0.094, 0.1, 0.033], "Co from the precursor alone, with no sink for its carbon": [0, 0, 0, 0, 0, 0, 0.013], "Co from the precursor alone, if its residues can form solids, and its carbon graphite, with no barrier": [0, 0, 0, 0.0071, 0, 0, 0], "atoms from Al(C2H5)3 alone, in one dose after a long exposure of the clean face": [0, 0, 0.023, 0.035, 0.16, 0.033, 0], "still_changing_in_the_last_cycle": "225 to 250 and 325 to 375 °C", "C left in broken ligands by its first dose": [11, 11, 9.9, 9.9, 10, 9.9, 9.7], "at_400_°C_where_the_cycles_give_no_growth": {"left_on_each_nm2": {"Al*": 14, "Al(C2H5)*": 4.7, "O*": 3.8, "CCCCC*": 1.4}}}, "RPBE": {"outcomes": {"50 to 650 °C": "no growth of CoAl, with solid C favoured"}, "°C": [100, 150, 200, 250, 300, 350, 400], "Co in a cycle": [0, 0, 0, 0, 0, 0, 0], "Al in a cycle": [0, 0, 0, 0, 0, 0, 0], "Co from the precursor alone, with no sink for its carbon": [0, 0, 0, 0, 0, 0, 0], "Co from the precursor alone, if its residues can form solids, and its carbon graphite, with no barrier": [0, 0, 0, 0, 0, 0, 0], "C left in broken ligands by its first dose": [0, 0, 0, 0, 0, 0, 0], "at_400_°C_where_the_cycles_give_no_growth": {"left_on_each_nm2": {"Al*": 2.7, "CCCCC*": 1.4, "CCCHCC*": 1.4, "CCC*": 1.3}}}, "rev-vdW-DF2, if every adsorbate crowds every other": {"50 to 400 °C": "no growth of CoAl, with solid Al2O3 favoured", "425 to 650 °C": "no growth of CoAl, with solid C favoured"}}, "one_simulated_cycle": {"about": "Cycle 100 of rev-vdW-DF2's simulation at 400 °C, on each nm². Only the largest amounts are given.", "doses": [{"dose": "Co(acac)3", "gases_given_off_less_taken_up": {"H2(g)": 0.031}, "left_after_its_purge": {"Al*": 14, "Al(C2H5)*": 4.7, "O*": 3.5, "CCCHCC*": 1.8, "CCCCC*": 0.86}, "change_in_solids": {}}, {"dose": "Al(C2H5)3", "gases_given_off_less_taken_up": {"C2H4(g)": 0.18, "H2(g)": 0.077, "Al(C2H5)3(g)": -0.065, "C2H2(g)": 0.0091}, "left_after_its_purge": {"Al*": 14, "Al(C2H5)*": 4.7, "O*": 3.5, "CCCHCC*": 1.9, "CCCCC*": 0.8}, "change_in_solids": {"Al(s)": 0.064}}]}, "simulated_window_up_to_400_°C": {"rev-vdW-DF2": "none", "r²SCAN+rVV10": "none", "optB88-vdW": "none", "RPBE": "none", "agreement": "No functional has one.", "rev-vdW-DF2, if every adsorbate crowds every other": "none"}}